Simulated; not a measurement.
{"formula": "SrScIn", "space_group": "P4/nmm", "property": "relaxed structure and formation energy", "method": {"name": "r²SCAN", "program": "dft", "known_error": "On alloys and other crystals with few anions or none in our tests, it missed measured formation enthalpies by 0.05 eV per atom and volumes by 1.5% on average. Its competing phases and elements may have used any of our builds. Put on one zero, their energies agreed within 0.13 meV per atom in nine of ten, but about one magnetic run in fifty ended in another state."}, "notes": ["A learned potential took the relaxation's first steps, and DFT finished it. No distortion of lower symmetry was looked for, except any that an order of spins or orbitals brings, so the crystal may be unstable against one.", "The hull is built from a list of measured and predicted phases of these elements, in the same method. Most of those were relaxed by a learned potential and then loosely by DFT, which in a few left the potential's cell as it was.", "In our tests the cohesive energies of 22 transition metals missed by 0.4 eV per atom on average, and a compound carries its elements' errors in proportion.", "The formation energy is relative to fcc Sr (ferromagnetic in r²SCAN, unlike the real metal; the moments lower that metal by about 8 meV per Sr atom), hcp Sc (ferromagnetic in r²SCAN, unlike the real metal; the moments lower that metal by about 40 meV per Sc atom) and tetragonal In.", "Our list of phases has no other structure of this formula, so none was compared."], "caution": "Some of these results are doubtful; see the notes after them.", "structure": {"origin_choice": 2, "cell": {"a": 5.038, "c": 7.657}, "sites": [["Sr", "2c", 0.25, 0.25, 0.3495], ["Sc", "2a", 0.75, 0.25, 0], ["In", "2c", 0.25, 0.25, 0.7951]], "relaxed_in": "r²SCAN", "before_relaxation": {"source": "a calculated one from the Alexandria database", "space_group": "P4/nmm", "origin_choice": 2, "cell": {"a": 4.976, "c": 7.834}, "sites": [["Sr", "2c", 0.25, 0.25, 0.3479], ["Sc", "2a", 0.75, 0.25, 0], ["In", "2c", 0.25, 0.25, 0.7874]]}}, "values": {"formation_energy_eV_per_atom": -0.432, "energy_above_hull_meV_per_atom": 21, "cohesive_energy_eV_per_atom": 3.17, "band_gap_eV": 0.0, "states_at_fermi_level_per_eV_per_atom": 0.13, "unenhanced_sommerfeld_coefficient_mJ_per_K2_per_mol_of_atoms": 0.31, "density_g_per_cm3": 4.23, "volume_Å3_per_atom": 32.39, "magnetic_order": "none", "dimensions_of_bonding": 3, "is_polar": false, "nearest_neighbours_Å": {"Sc–In": 2.97, "Sr–In": 3.41}, "neighbours": {"Sr": "5 In (1 at 3.41 and 4 at 3.73 Å), 4 Sc at 3.68 Å and 4 Sr at 4.24 Å", "Sc": "4 In at 2.97 Å, 4 Sc at 3.56 Å and 4 Sr at 3.68 Å [distorted cuboctahedron]", "In": "4 Sc at 2.97 Å and 5 Sr (1 at 3.41 and 4 at 3.73 Å)"}, "lowest_mixture_of_other_formulas": [{"formula": "Sc2In", "space_group": "P6_3/mmc", "share_of_atoms": 0.5, "formation_energy_eV_per_atom": -0.477, "structure_is_from": "the Materials Project"}, {"formula": "Sr28In11", "space_group": "Imm2", "share_of_atoms": 0.283, "formation_energy_eV_per_atom": -0.388, "structure_is_from": "the Materials Project"}, {"formula": "Sr3In2", "space_group": "C2/c", "share_of_atoms": 0.217, "formation_energy_eV_per_atom": -0.484, "structure_is_by_analogy": true}], "energy_above_that_mixture_meV_per_atom": 21}, "notes_on_the_results": {"notes": ["The states at the Fermi level are averaged over about 0.1 eV. Its bands overlap so little that this average may be what gives it most of them, so they and the Sommerfeld coefficient are only rough.", "No lower state came from starting with parallel or opposed spins.", "Any gap is under 0.05 eV, as the valence and conduction bands touch or nearly do.", "Its bands, in r²SCAN, touch or overlap only slightly, and that functional can close a real gap."]}, "run_times": {"relaxation_and_ground_state": ["The learned potential PET-MAD, first guess at the structure, which DFT may not use (6 atoms): 18 s on 4 vCPUs (AMD EPYC).", "r²SCAN single point, 13 runs: from 6 s (6 atoms, 150 k-points, light settings) to 20 s (12 atoms, 100 k-points, spin-polarised, light settings) on 4 vCPUs (AMD EPYC), summing to 2.7 min.", "r²SCAN relaxation (6 atoms, 192 k-points, 5 steps): 16 s on 4 vCPUs (AMD EPYC).", "r²SCAN single point with band energies, 2 runs (6 atoms, 256 k-points): 9 s (bands at 12 k-points) and 14 s (bands at 123 k-points) on 4 vCPUs (AMD EPYC).", "r²SCAN single point with band energies (6 atoms, 256 k-points, bands at 379 k-points): 8 s on 16 vCPUs (AMD EPYC).", "Together these used 17 vCPU-minutes."]}}